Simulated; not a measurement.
{"formula": "Ba2CrS3", "space_group": "Pnma", "property": "electric field gradients and quadrupole couplings", "method": {"name": "r²SCAN+rVV10", "program": "dft", "known_error": "In our tests on 74 crystals, none a known magnet or with a U, 83 quadrupole couplings lay typically 10% from the measured ones, but small ones can be far off, and in four salts with nearly degenerate d orbitals Fe's Mössbauer splittings were mostly 1.6 to 3 times too large."}, "notes": ["The gradients are for atoms at rest. Vzz is the tensor's principal value of largest size. A coupling is the size of eQVzz/h, for the isotope's tabulated quadrupole moment Q (Stone, IAEA, INDC(NDS)-0833, 2021). A site's number counts its element's sites in the structure's order.", "The gradients are those of the magnetic state, whose order, uneven filling of the orbitals or slight distortion can give a site a gradient or an asymmetry that the structure's symmetry forbids. Where it makes a site's atoms differ, the largest is given. An NQR line leaves out the hyperfine field of that order, which would split it.", "The remaining notes are on the crystal's structure and ground state.", "Without a U, r²SCAN+rVV10 can turn an insulating sulfide or selenide with moments into a metal, as r²SCAN did GaV₄S₈ in our tests, though most such metals had no gap in HSE06 either.", "r²SCAN+rVV10 can give a metal moments that are too large, or that the real one lacks, and can choose the wrong order.", "r²SCAN puts the magnetic metals Cr, Fe and Co too low in energy beside many of their compounds, so this crystal's energy above the hull may be too high."], "caution": "Some of these results are doubtful; see the notes after them.", "values": {"sites": {"Ba1": {"Vzz_1e21_V_per_m2": -6.35, "asymmetry": 0.59, "isotope": "137Ba", "quadrupole_coupling_size_MHz": 36.2, "highest_NQR_line_MHz": 19.1}, "Ba2": {"Vzz_1e21_V_per_m2": -5.81, "asymmetry": 0.72, "isotope": "137Ba", "quadrupole_coupling_size_MHz": 33.1, "highest_NQR_line_MHz": 18.0}, "Cr": {"Vzz_1e21_V_per_m2": 1.4, "asymmetry": 0.25, "isotope": "53Cr", "quadrupole_coupling_size_MHz": 5.09, "highest_NQR_line_MHz": 2.57}, "S1": {"Vzz_1e21_V_per_m2": 3.86, "asymmetry": 0.12, "Vzz_axis": "towards a neighbouring Cr", "isotope": "33S", "quadrupole_coupling_size_MHz": 6.47, "highest_NQR_line_MHz": 3.24}, "S2": {"Vzz_1e21_V_per_m2": 3.63, "asymmetry": 0.46, "Vzz_axis": "towards a neighbouring Cr", "isotope": "33S", "quadrupole_coupling_size_MHz": 6.09, "highest_NQR_line_MHz": 3.15}, "S3": {"Vzz_1e21_V_per_m2": -3.63, "asymmetry": 0.04, "Vzz_axis": "at 89° to its shortest bond (to Cr)", "isotope": "33S", "quadrupole_coupling_size_MHz": 6.09, "highest_NQR_line_MHz": 3.05}}}, "structure": {"cell": {"a": 8.643, "b": 4.4, "c": 16.87}, "sites": [["Ba", "4c", 0.0923, 0.25, 0.2108], ["Ba", "4c", 0.2408, 0.25, 0.955], ["Cr", "4c", 0.121, 0.25, 0.6318], ["S", "4c", 0.1713, 0.25, 0.7708], ["S", "4c", 0.3681, 0.25, 0.5688], ["S", "4c", 0.4798, 0.25, 0.1051]], "relaxed_in": "r²SCAN+rVV10", "starting_structure": "a guess, made by putting other elements into another crystal's structure, and relaxing or resizing it with learned potentials"}, "ground_state": {"method": "r²SCAN+rVV10", "program": "dft", "energy_above_hull_meV_per_atom": 60, "magnetic_order": "antiferromagnetic", "kind_of_order_is_decided_in_this_method": false}, "notes_on_the_results": {"notes": ["By Löwdin's projections, S1's p orbital along the axis of Vzz holds 1.55 electrons, and the two across it 1.63 each on average; S2's p orbital along the axis of Vzz holds 1.55 electrons, and the two across it 1.62 each on average; S3's p orbital along the axis of Vzz holds 1.65 electrons, and the two across it 1.59 each on average. These counts move charge from anions to cations, so they compare only between sites with like neighbours, and to about 0.03 electron. In our tests an imbalance of under 0.2 electron followed the gradient poorly.", "At Ba1, Ba2 and Cr, a coarser mesh of k-points may change the gradient by up to a quarter, or by 0.04 × 10²¹ V/m² where it is small.", "The remaining notes are on the crystal's structure and ground state.", "The magnetic order is undecided, since the lowest states are too close to rank with confidence."]}, "run_times": {"this_property": ["r²SCAN+rVV10 single point with electric field gradients, 2 runs (24 atoms, spin-polarised): 98 s (128 k-points) and 3.3 min (324 k-points) on 16 vCPUs (AMD EPYC).", "r²SCAN+rVV10 single point (24 atoms, 128 k-points, spin-polarised): 2.1 min on 16 vCPUs (AMD EPYC).", "Together these used 1.9 vCPU-hours."]}}